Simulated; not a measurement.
{"formula": "Sc2RhAl", "space_group": "P4/mmm", "property": "orbital make-up of the electronic states", "method": {"name": "r²SCAN, with Löwdin's projections of the states", "program": "our DFT code", "known_error": "In our tests on 61 crystals, our DFT code and VASP agreed within 0.05 eV on a centre and 1 point on a share nine times in ten, but another choice of orbitals often changes a share by 10 to 60% of itself, and typically moves a centre by 0.1 eV, or by 0.3 for an early metal's d and 0.7 for a metal's p."}, "notes": ["Our DFT code projects the states on free atoms' orbitals, made orthogonal by Löwdin's method, and our own script averages over energy, so counts and shares are approximate.", "A shell's centre is the mean energy of the middle 80% of its filled states, over all its element's atoms, and its marks are the means around their 10% and 90% points. Its count includes its share of the bonds, so a formally empty shell has one too.", "Energies are from the Fermi level, and states are counted down to −12 eV, or −17 for Sc 3d and Al 3p. A shell may have gaps between its marks, so its centre is a mean and needn't be a level. Weight in a distant band can pull a mark far out, and the centre too.", "Densities of states are of both spins, and are converged to about 5%, except beside narrow peaks and in dips. Those at the Fermi level are averaged over about 0.1 eV, so beside a steep edge they take in its tail.", "The rest of the states lies in shells that aren't named, such as most elements' outer s, or in no orbital, as between the atoms. Most metals' empty p shells aren't projected on, so their neighbours' counts and shares take in part of that weight.", "The d shell of Sc is wide enough to take in part of the neighbours' states, so its weight in the filled states and at the Fermi level can be too high."], "caution": "The crystal's structure or ground state is in some doubt; see the notes after the results.", "structure": {"cell": {"a": 4.598, "c": 3.378}, "sites": [["Sc", "2e", 0, 0.5, 0.5], ["Rh", "1a", 0, 0, 0], ["Al", "1c", 0.5, 0.5, 0]], "relaxed_in": "r²SCAN", "starting_structure": "a calculated one from the Alexandria database"}, "values": {"filled_shells": {"Sc 3d": {"electrons_per_atom": 1.9, "centre_eV": -2.08, "lower_mark_eV": -4.2, "upper_mark_eV": -0.4}, "Rh 4d": {"electrons_per_atom": 8.4, "centre_eV": -2.65, "lower_mark_eV": -3.6, "upper_mark_eV": -1.6}, "Al 3p": {"electrons_per_atom": 2.5, "centre_eV": -2.47, "lower_mark_eV": -4.7, "upper_mark_eV": -0.7}}, "states_at_the_fermi_level_per_eV_per_atom": 0.53, "mean_states_per_eV_per_atom_in_ranges_from_the_fermi_level": {"−1.5 to 0 eV": 0.56, "−0.3 to 0 eV": 0.51, "0 to 0.3 eV": 0.47, "0 to 1.5 eV": 0.89}, "shares_at_the_fermi_level_percent": {"Sc 3d": 51, "Rh 4d": 20, "Al 3p": 12, "the rest": 17}, "states_at_the_fermi_level_per_eV_per_atom_of_its_element": {"Sc 3d": 0.55, "Rh 4d": 0.43, "Al 3p": 0.25}}, "ground_state": {"method": "r²SCAN", "program": "our DFT code", "energy_above_hull_meV_per_atom": 65, "magnetic_order": "none"}, "notes_on_the_results": {"notes": ["Within 1.5 eV of the Fermi level the density of states, per eV and atom and averaged over about 0.1 eV, is highest (1.65) at +1.30 eV. Within 1.5 eV of the Fermi level it is lowest (0.33) at +0.35 eV.", "The remaining notes are on the crystal's structure and ground state.", "Another structure of this formula, one from Alexandria in space group P4/mmm too but with its atoms arranged differently, lies 35 meV per atom below the crystal."]}, "run_times": {"this_property": ["Our DFT code, r²SCAN single point with density of states (4 atoms, 704 k-points, 3,724-point k-mesh for the density of states): 34 s on 4 vCPUs (Intel Xeon)."]}}